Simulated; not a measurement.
{"formula": "TiTaNiAu", "space_group": "P4mm", "property": "orbital make-up of the electronic states", "method": {"name": "r²SCAN, with Löwdin's projections of the states", "program": "our DFT code", "known_error": "In our tests on 61 crystals, our DFT code and VASP agreed within 0.05 eV on a centre and 1 point on a share nine times in ten, but another choice of orbitals often changes a share by 10 to 60% of itself, and typically moves a centre by 0.1 eV, or by 0.3 for an early metal's d and 0.7 for a metal's p."}, "notes": ["Our DFT code projects the states on free atoms' orbitals, made orthogonal by Löwdin's method, and our own script averages over energy, so counts and shares are approximate.", "A shell's centre is the mean energy of the middle 80% of its filled states, over all its element's atoms, and its marks are the means around their 10% and 90% points. Its count includes its share of the bonds, so a formally empty shell has one too.", "Energies are from the Fermi level, and states are counted down to −12 eV, or −17 for Ti 3d and Ta 5d. A shell may have gaps between its marks, so its centre is a mean and needn't be a level. Weight in a distant band can pull a mark far out, and the centre too.", "Densities of states are of both spins, and are converged to about 5%, except beside narrow peaks and in dips. Those at the Fermi level are averaged over about 0.1 eV, so beside a steep edge they take in its tail.", "The rest of the states lies in shells that aren't named, such as most elements' outer s, or in no orbital, as between the atoms. Most metals' empty p shells aren't projected on, so their neighbours' counts and shares take in part of that weight.", "These states are calculated without spin–orbit coupling, which would split Au 5d and Ta 5d."], "values": {"filled_shells": {"Ti 3d": {"electrons_per_atom": 2.9, "centre_eV": -1.89, "lower_mark_eV": -5.3, "upper_mark_eV": -0.4}, "Ta 5d": {"electrons_per_atom": 4.1, "centre_eV": -2.42, "lower_mark_eV": -4.9, "upper_mark_eV": -0.8}, "Ni 3d": {"electrons_per_atom": 8.8, "centre_eV": -2.1, "lower_mark_eV": -3.6, "upper_mark_eV": -1.0}, "Au 5d": {"electrons_per_atom": 9.5, "centre_eV": -5.5, "lower_mark_eV": -6.5, "upper_mark_eV": -3.4}}, "states_at_the_fermi_level_per_eV_per_atom": 0.48, "mean_states_per_eV_per_atom_in_ranges_from_the_fermi_level": {"−1.5 to 0 eV": 1.02, "−0.3 to 0 eV": 0.5, "0 to 0.3 eV": 0.47, "0 to 1.5 eV": 0.79}, "shares_at_the_fermi_level_percent": {"Ti 3d": 30, "Ta 5d": 23, "Ni 3d": 14, "Au 5d": 2, "the rest": 30}, "states_at_the_fermi_level_per_eV_per_atom_of_its_element": {"Ti 3d": 0.57, "Ta 5d": 0.43, "Ni 3d": 0.28, "Au 5d": 0.048}}, "structure": {"cell": {"a": 3.193, "c": 6.052}, "sites": [["Ti", "1a", 0, 0, 0], ["Ta", "1b", 0.5, 0.5, 0.2871], ["Ni", "1a", 0, 0, 0.4949], ["Au", "1b", 0.5, 0.5, 0.7523]], "relaxed_in": "r²SCAN", "starting_structure": "a calculated one from the Alexandria database"}, "ground_state": {"method": "r²SCAN", "program": "our DFT code", "energy_above_hull_meV_per_atom": 54, "magnetic_order": "none"}, "notes_on_the_results": {"notes": ["Within 1.5 eV of the Fermi level the density of states, per eV and atom and averaged over about 0.1 eV, is highest (1.89) at −1.30 eV. It stays above half of that from −1.48 to −0.83 eV. Within 1.5 eV of the Fermi level it is lowest (0.43) at +0.35 eV."]}, "run_times": {"this_property": ["Our DFT code, r²SCAN single point with density of states (4 atoms, 726 k-points, 4,851-point k-mesh for the density of states): 36 s on 4 vCPUs (Intel Xeon)."]}}